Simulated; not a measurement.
{"step": "Ta(NH)Br2* → Ta(NH)Br* + Br*", "face": "ε-TaN(10-11)", "about": "Part of a network of reactions for the thermal atomic layer deposition of TaN on itself. The slab was cut from the crystal at rev-vdW-DF2's lattice (a = 5.210, c = 2.913 Å), and is 9.2 Å thick, with its lowest 58% of atoms held and N outermost. In rev-vdW-DF2 it had the lowest surface energy of 12 endings with the film's own formula, of 4 low-index faces that aren't polar, each in its smallest cell. In rev-vdW-DF2's tests of this slab with Cl, CO and an adatom, a finer k-mesh than the energies' moved an energy of adsorption by up to 0.02 eV (0.7%), a wider cell (where the site was the same) by 0.006 eV (0.3%), and more held layers by 0.03 eV (1.1%), where the percentages are of those energies' mean size. Vibrations are taken on a rigid slab, so by the reduced mass the stretch of a bond to one of its N, other than H's, can be a quarter or more too low. The film is taken to be this form of the crystal, though it may grow in another, or be amorphous.", "method": "Plane-wave PAW DFT in our DFT code. rev-vdW-DF2 made the structures and vibrations, from starts that learned potentials proposed, and r²SCAN+rVV10, optB88-vdW and RPBE are single points on those structures. optB88-vdW is close kin to rev-vdW-DF2, so their agreement shows little, and RPBE has no dispersion, so it binds large fragments too weakly. A star marks what is adsorbed. Each fragment is alone in its cell on a clean face, where a film that grows is crowded and rough. Energies are electronic, with no zero-point energy unless they say so. The slab is Ta48N48, with its lowest 56 atoms held, in a cell of 1.12 nm² by 25 Å, with a dipole correction. Its k-mesh is 2×2 shifted for structures and 3×3 shifted for energies, which are extrapolated from a Gaussian smearing of 0.2 eV. Each energy had a search for lower electronic states. rev-vdW-DF2's also tested for a magnet, and the other methods have spin only where it found one. Wavenumbers are with the slab held still, so by the reduced mass the stretch of a bond to one of its atoms is too low, by up to about half where that atom is much the lighter. Reactants and products are each at their lowest found, and apart, from runs that aren't among those timed here. Atoms count as bonded within 1.22 times the sum of their covalent radii plus 0.1 Å, and hollows of different stacking aren't told apart.", "search": "The learned potential PET-MAD began 18 scans and 40 guesses with the bonds half made, and refined the lowest, which it also tried at 24 other places. Another learned potential climbed from 32 copies of the lowest tops. DFT tried 4 of the lowest paths, and a lower one may exist. Moves between sites and conformers are taken to be faster than the step. One calculator jumped between all these structures, which is the likely cause of any warning on its trajectory's energy.", "known_errors": ["Against 15 barriers of small molecules on Ru, Rh, Ir and NiAl, derived from measurements (three are those of functionals that match molecular beams, one of them RPBE), the mean absolute error was 0.41 eV (46% of the mean size) in rev-vdW-DF2, 0.50 (55%) in r²SCAN+rVV10, 0.35 (39%) in optB88-vdW and 0.16 (18%) in RPBE. On average rev-vdW-DF2 put the 7 from the gas 0.56 eV (77%) too low, the 5 splittings on the surface 0.29 eV (31%) too low and the 3 recombinations 0.28 eV (22%) too high. In rev-vdW-DF2, 29 differences between them of over 0.2 eV (0.87 on average) were 58% off, and 86% had the right sign. So rev-vdW-DF2 missed our pass mark (0.2 eV and 25%, with differences under 50% off and 85% right in sign). RPBE met it. Trends between faces are barely tested. No measured case had a halogen, a precursor or a large ligand, or was on Mo or a silicide.", "In all 26 whole reactions that were checked against tabulated enthalpies (of metal halides, carbonyls and RuO₄), all four methods put the way from the gaseous precursor to the film too far uphill, by a mean 1.6 to 1.9 eV a molecule (47% to 57% of the mean size). Their spread doesn't show this error, and how it's shared among the steps is unknown.", "A random 162 steps were searched again on PET-MAD alone, about three times as hard and from another seed. In rev-vdW-DF2 its top was over 0.1 eV lower (about 14% of a typical barrier) in 24, and that much higher in 11. Only 10 of the lower ones were converged saddles that lead to the products, and those were at most 0.5 eV lower.", "As a test of the program alone, VASP made r²SCAN+rVV10 single points on the same structures for 1099 steps of smaller fragments without spin. Its barriers differed from our DFT code's by a mean 0.004 eV (0.6% of their mean size), and by at most 0.03."], "outcome": "The top is a saddle that was converged on DFT's forces, with a negative curvature along its mode. DFT relaxations from its two sides gave the structures before and after it. Those could stop at 0.05 eV/Å, so either may be a shelf and no true minimum. The saddle's mode hardly changes the reacting Ta–Br distance, so it's mainly another motion, such as a turn, a slide or an approach to the slab.", "top_above_the_reactants_eV": {"rev-vdW-DF2": 0.45, "r²SCAN+rVV10": 0.54, "optB88-vdW": 0.48, "RPBE": 0.61, "range": "0.16 eV, 31% of their mean size (0.09 eV without RPBE)"}, "reaction_energy_eV": {"rev-vdW-DF2": -0.14, "r²SCAN+rVV10": -0.17, "optB88-vdW": -0.16, "RPBE": -0.28, "range": "0.14 eV, 75% of their mean size (0.03 eV without RPBE)", "signs": "agree"}, "rates": {"about": "By transition-state theory, at kT/h over the highest in free energy of the top and the two sides, with no tunnelling, diffusion or count of equivalent paths. Where two fragments meet, a constant is per site, and is to be multiplied by both coverages. The adsorbate's atoms vibrate harmonically on a rigid slab, with imaginary modes and those under 50 cm⁻¹ raised to that, which understates the entropy of what is loosely bound.", "°C": [200, 300, 400], "forward": {"rev-vdW-DF2_zero_point_change_to_the_top_eV": 0.0, "rev-vdW-DF2_prefactor_over_the_top_at_300_°C_per_s": "1.5e+12", "log10_rate_constant_per_s": {"rev-vdW-DF2": [7.4, 8.2, 8.8], "r²SCAN+rVV10": [6.4, 7.4, 8.1], "optB88-vdW": [7.0, 8.0, 8.6], "RPBE": [5.7, 6.9, 7.7], "range": [1.7, 1.3, 1.1], "range_without_RPBE": [1.0, 0.8, 0.7]}}, "backward": {"rev-vdW-DF2_zero_point_change_to_the_top_eV": -0.01, "rev-vdW-DF2_prefactor_over_the_top_at_300_°C_per_s": "1.4e+12", "log10_rate_constant_per_s": {"rev-vdW-DF2": [5.8, 7.0, 7.7], "r²SCAN+rVV10": [4.6, 5.9, 6.8], "optB88-vdW": [5.4, 6.6, 7.4], "RPBE": [2.7, 4.4, 5.5], "range": [3.1, 2.6, 2.2], "range_without_RPBE": [1.2, 1.1, 0.9]}}}, "in_rev-vdW-DF2": {"apart": {"Ta(NH)Br2*": "Ta to 1 N and 4 Ta; Br to 1 Ta; N to 2 Ta", "Ta(NH)Br*": "Ta to 1 N and 4 Ta; N to 2 Ta", "Br*": "Br to 2 Ta"}, "along_the_path": {"before": {"eV_against_the_top_on_the_structures_mesh": -0.08, "parting_Ta1–Br3_Å": 2.8, "bonded": "Ta to 2 N and 4 Ta; Br to 1 Ta (×2); N to 2 Ta"}, "top": {"eV_against_the_top_on_the_structures_mesh": 0.0, "parting_Ta1–Br3_Å": 2.98, "bonded": "Ta to 2 N and 4 Ta; Br to 1 Ta; N to 2 Ta"}, "after": {"eV_against_the_top_on_the_structures_mesh": -0.26, "parting_Ta1–Br3_Å": 3.9, "bonded": "Ta to 2 N and 4 Ta; Br to 2 Ta; N to 2 Ta"}}, "at_the_top": {"bonds_to_the_slab_Å": {"Ta1–N(s)": [2.02, 2.06], "Ta1–Ta(s)": [2.71, 3.22, 3.23, 3.25], "Br3–Ta(s)": [2.69], "N4–Ta(s)": [2.14, 2.39]}, "own_bonds_Å": {"Ta1–Br2": 2.52, "Ta1–Br3": 2.98, "Ta1–N4": 2.05, "N4–H5": 1.02}, "bader_charge_e": -0.36, "bader_charges_e": {"Ta1": 1.89, "Br2": -0.58, "Br3": -0.61, "N4": -1.43, "H5": 0.38}, "work_function_eV": {"clean": 4.28, "with_it": 4.3}, "d_band_centre_of_the_bonded_atoms_when_clean_eV": 0.92, "largest_move_of_a_slab_atom_Å": 0.3, "wavenumbers_cm-1": "32i 36 65 73 90 133 147 171 234 277 473 544 688 750 3393", "structure_Å": "Ta1 0.00 0.00 1.01; Br2 0.85 1.76 2.60; Br3 -2.70 1.02 1.73; N4 1.63 -1.24 0.90; H5 2.02 -1.74 1.71; Ta(s) -1.34 -0.05 -1.35; Ta(s) 0.59 2.57 -0.87; Ta(s) 0.63 -2.65 -0.75; N(s) 0.73 0.52 -0.84; Ta(s) 2.85 -0.16 -0.48; N(s) -1.04 -1.55 0.22; Ta(s) -2.51 2.53 -0.49"}}, "run_times": ["a search for a fragment's poses with the learned potential PET-MAD (101 atoms): 458 s on 16 vCPUs (AMD EPYC).", "a search for a step's saddles with the learned potential PET-MAD (101 atoms): 570 s on 16 vCPUs (AMD EPYC).", "rev-vdW-DF2 search for a saddle and its ends in our DFT code, with the learned potential PET-MAD choosing the steps, 2 runs (101 atoms): 1,234 to 2,966 s each on 16 vCPUs (Intel Xeon).", "rev-vdW-DF2 relaxation of a slab in our DFT code (96 atoms): 72 s on 16 vCPUs (AMD EPYC).", "rev-vdW-DF2 single point on a slab in our DFT code, with a search for lower electronic states, 3 runs (96 to 101 atoms): 51 to 1,231 s each on 16 vCPUs (Intel Xeon).", "r²SCAN+rVV10 single point on a slab in our DFT code, with a search for lower electronic states, 2 runs (96 to 101 atoms): 514 to 836 s each on 16 vCPUs (Intel Xeon).", "optB88-vdW single point on a slab in our DFT code, with a search for lower electronic states, 2 runs (96 to 101 atoms): 78 to 160 s each on 16 vCPUs (AMD EPYC, Intel Xeon).", "RPBE single point on a slab in our DFT code, with a search for lower electronic states, 2 runs (96 to 101 atoms): 98 to 153 s each on 16 vCPUs (Intel Xeon).", "searches for saddles and their ends with a learned potential, and not DFT (101 atoms): 30 s on one shared H100.", "rev-vdW-DF2 force constants of an adsorbate by finite differences in our DFT code (101 atoms): 818 s on 16 vCPUs (AMD EPYC)."]}